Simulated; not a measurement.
{"formula": "Cu2SiSe3", "space_group": "Cmc2_1", "property": "relaxed structure and formation energy", "method": {"name": "r²SCAN", "program": "dft", "known_error": "On compounds other than oxides and halides in our tests, it missed measured formation enthalpies by 0.06 eV per atom and volumes by 1.6% on average. Its competing phases and elements may have used any of our builds. Put on one zero, their energies agreed within 0.13 meV per atom in nine of ten, but about one magnetic run in fifty ended in another state."}, "notes": ["A learned potential took the relaxation's first steps, and DFT finished it. No distortion of lower symmetry was looked for, except any that an order of spins or orbitals brings, so the crystal may be unstable against one.", "The hull is built from a list of measured and predicted phases of these elements, in the same method. Most of those were relaxed by a learned potential and then loosely by DFT, which in a few left the potential's cell as it was.", "In our tests the cohesive energies of 22 transition metals missed by 0.4 eV per atom on average, and a compound carries its elements' errors in proportion.", "A label such as Se1 counts that element's sites, in the structure's order.", "The formation energy is relative to fcc Cu, diamond Si and trigonal Se.", "r²SCAN puts Cu's and Ag's filled d levels too high, so such a compound's gap is typically 0.6 to 1.1 eV too narrow, and can close."], "caution": "Some of these results are doubtful; see the notes after them.", "values": {"formation_energy_eV_per_atom": -0.35, "energy_above_hull_meV_per_atom": 24, "cohesive_energy_eV_per_atom": 3.69, "band_gap_eV": 0.91, "gap_is_direct": false, "least_direct_gap_eV": 0.99, "density_g_per_cm3": 5.24, "volume_Å3_per_atom": 20.69, "magnetic_order": "none", "dimensions_of_bonding": 3, "is_polar": true, "nearest_neighbours_Å": {"Si–Se": 2.26, "Cu–Se": 2.39}, "neighbours": {"Cu": "4 Se (1 at 2.39, 1 at 2.41 and 2 at 2.42 Å) [CuSe₄ tetrahedron, angles 107 to 113°]", "Si": "4 Se (2 at 2.26, 1 at 2.36 and 1 at 2.41 Å) [SiSe₄ tetrahedron, angles 107 to 114°]", "Se1": "2 Si at 2.36 and 2.41 Å and 2 Cu at 2.42 Å", "Se2": "1 Si at 2.26 Å and 3 Cu (1 at 2.39, 1 at 2.41 and 1 at 2.42 Å)"}, "shortest_distances_of_other_pairs_Å": {"Cu–Si": 3.73, "Cu–Cu": 3.76, "Si–Si": 3.93}, "lowest_mixture_of_other_formulas": [{"formula": "Cu3SiSe4", "space_group": "I-42m", "share_of_atoms": 0.762, "formation_energy_eV_per_atom": -0.36, "structure_is_from": "OQMD"}, {"formula": "SiSe2", "space_group": "P2_1/c", "share_of_atoms": 0.179, "formation_energy_eV_per_atom": -0.526, "structure_is_by_analogy": true}, {"formula": "Cu4Si", "space_group": "P2_13", "share_of_atoms": 0.059, "formation_energy_eV_per_atom": -0.081, "structure_is_from": "our own calculations"}], "energy_above_that_mixture_meV_per_atom": 24}, "measured": ["Measured on Cu2SiSe3 (β, monoclinic, Cc): density 5.237 g/cm³ (X-ray density)."], "structure": {"cell": {"a": 11.557, "b": 6.717, "c": 6.399}, "sites": [["Cu", "8b", 0.1627, 0.1639, 0], ["Si", "4a", 0, 0.3303, 0.4717], ["Se", "4a", 0, 0.3391, 0.8485], ["Se", "8b", 0.1639, 0.1739, 0.3731]], "relaxed_in": "r²SCAN", "before_relaxation": {"source": "a calculated one from the Open Quantum Materials Database", "space_group": "Cmc2_1", "cell": {"a": 11.616, "b": 6.76, "c": 6.449}, "sites": [["Cu", "8b", 0.1616, 0.161, 0], ["Si", "4a", 0, 0.3319, 0.4689], ["Se", "4a", 0, 0.3365, 0.8465], ["Se", "8b", 0.1651, 0.1754, 0.3721]]}}, "notes_on_the_results": {"notes": ["Through its 4 Se, Cu shares corners with 7 Cu (Cu–Se–Cu 102 to 111°) and 5 Si. Through its 4 Se, Si shares corners with 10 Cu and 2 Si (Si–Se–Si 111°).", "The SiSe₂ in the mixture lies 9 meV per atom below a measured form, which is in space group Ibam (COD 2107125).", "Another structure of this formula, one from the Materials Project in space group Cc, lies 4 meV per atom below the crystal, which counts as a tie, and has nearly the same volume.", "The relaxed crystal is itself among the listed phases, one built by analogy.", "No moments survive from a start with parallel spins.", "The band gap is indirect, from a point near k = (1, 0.26, 0) to Γ. The least direct gap lies at Γ. Here k is in the reciprocal axes of the conventional cell."]}, "run_times": {"relaxation_and_ground_state": ["r²SCAN single point, 3 runs (12 atoms): from 23 s (36 k-points, spin-polarised) to 45 s (6×6×6 k-mesh) on 4 vCPUs (AMD EPYC), summing to 1.7 min.", "r²SCAN relaxation (12 atoms, 96 k-points, 5 steps): 10 s on 16 vCPUs (AMD EPYC).", "r²SCAN single point with band energies (12 atoms, 96 k-points, bands at 101 k-points): 16 s on 16 vCPUs (AMD EPYC).", "r²SCAN single point with band energies (12 atoms, 96 k-points, bands at 10 k-points): 24 s on 4 vCPUs (AMD EPYC).", "Together these used 15 vCPU-minutes."]}}